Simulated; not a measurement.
{"formula": "Rb4TlY3O8", "space_group": "R-3m", "property": "refractive index and optical absorption", "method": {"name": "r²SCAN by independent particles, moved to HSE06's gap, without excitons, local fields, phonons or spin–orbit coupling", "program": "dft", "known_error": "In our tests on 54 crystals with direct gaps over 1.2 eV, it missed the refractive index measured below the gap by 3% on average, while Abbe numbers were about a quarter too high, and absorption near the edge was often only half the measured."}, "notes": ["The onsets share the error of HSE06's gap. In our tests on 150 semiconductors to which it gave 1 to 4 eV, HSE06 missed the measured gap by 0.3 eV on average, and was up to about 1 eV too narrow in ionic ones.", "The remaining notes are on the crystal's structure and ground state.", "The gap in r²SCAN is typically 20 to 30% too narrow, by our tests."], "structure": {"cell": {"a": 6.954, "c": 19.529}, "sites": [["Rb", "3a", 0, 0, 0], ["Rb", "9e", 0.5, 0, 0], ["Tl", "3b", 0, 0, 0.5], ["Y", "9d", 0.5, 0, 0.5], ["O", "6c", 0, 0, 0.2247], ["O", "18h", 0.1634, 0.8366, 0.1062]], "relaxed_in": "r²SCAN", "starting_structure": "a calculated one from the Alexandria database"}, "values": {"refractive_index_at_long_wavelengths": 1.91, "electronic_permittivity": 3.65, "refractive_index_at_589_nm": 1.96, "refractive_index_at_589_nm_by_polarisation": {"across c": 2.0, "along c": 1.89}, "birefringence_at_long_wavelengths": 0.093, "birefringence_at_589_nm": 0.108, "abbe_number": 21, "onset_of_direct_absorption_at_1_per_μm_eV": 3.36, "onset_above_band_gap_eV": 0.47, "onset_of_direct_absorption_at_10_per_μm_eV": 4.01, "direct_absorption_at_589_nm_per_μm": 0, "efficiency_of_an_ideal_solar_cell_0.5_μm_thick_by_direct_absorption_percent": 1.6}, "ground_state": {"method": "r²SCAN", "program": "dft", "energy_above_hull_meV_per_atom": 18, "magnetic_order": "none"}, "notes_on_the_results": {"notes": ["Every transition is moved up by 0.97 eV, which makes the least direct gap 3.30 eV, as in HSE06. The band gap in HSE06 is 2.89 eV, and without phonons nothing is absorbed between the two. The calculated cell is nearly 4 copies of a smaller one, whose bands it folds together, so the least direct gap here may be an indirect gap of that smaller cell.", "The transition across r²SCAN's least direct gap, at Γ in this cell's folded zone, is allowed: its Kane energy 2|p|²/m is 1.13 eV, as a mean over polarisations (1.7 across c and 0.00 along c). That is summed over the 2 transitions within about 0.03 eV of the lowest.", "The polarisations' onsets lie close together: their spread, from where one reaches 1 per μm to where all do, is 0.06 eV.", "Up to 10 eV, the mean ε₂, smoothed by 0.1 eV, has peaks of 1.7 at 4.6 eV, 2.6 at 6.6 eV and 4.0 at 8.8 eV.", "Sunlight (AM1.5G) offers 2.5 mA/cm² above the band gap of 2.89 eV, of which a film 500 nm thick on a mirror, with no reflection at its front, absorbs 0.7 by direct transitions. With only the radiative loss of a perfect absorber with that gap, a film's efficiency would be 1.6%."]}, "run_times": {"this_property": ["HSE06 single point with band energies (16 atoms, 50 k-points, bands at 2 k-points): 36 s on 16 vCPUs (Intel Xeon).", "r²SCAN single point with independent-particle optics (16 atoms, 4×4×4 k-mesh, 136 bands, k·p interpolation between the k-points): 37 s on 4 vCPUs (AMD EPYC).", "r²SCAN single point with independent-particle optics (16 atoms, 4×4×4 k-mesh, 1 k-point for the optics, 40 empty bands): 11 s on 4 vCPUs (AMD EPYC).", "Together these used 13 vCPU-minutes."]}}